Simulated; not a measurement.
{"material": "amorphous Si₈₅Ge₁₅ oxide", "family": "silicate glasses and oxynitrides", "design": {"base": "Si", "second": "Ge", "second_percent": 15, "third": null, "third_percent": 0, "fourth": null, "fourth_percent": 0, "nitrogen": 0}, "nominal_atomic_percent": {"Ge": 5.0, "O": 66.67, "Si": 28.33}, "method": "One cell of this glass, which learned potentials quenched from the melt and DFT then relaxed. One cell's values scatter about the glass's. Springs kept the hot anions from pairing. So fast a quench leaves more disorder than a real glass has, and the composition may really crystallise or unmix. VASP then calculated the cells in r²SCAN+rVV10 at one k-point, without spin. A learned potential proposes how the ions follow a strain or a field, and directions in which it slides are pinned. That can leave one cell's modulus a fifth too high. The moduli are Voigt's averages, an upper bound. Neighbours are counted within 1.32 times the cation's usual distance to its three nearest anions, and their means are over the cations. The mean bond length averages each kind of bond's median. The formation energy is from the elements' crystals and molecules, with no correction. The electrons' responses are plain r²SCAN's. The spectrum is of independent electrons on a finer mesh, with the empty bands raised by HSE06's shift. Tauc's line is fitted where α is 30,000 to 100,000 per cm, and no gap is given where it ends well below the cells' lowest transitions. The index is at 633 nm, from ε∞ in a finite field, with that spectrum's dispersion.", "check_against_measurements": {"summary": "Against measurements on dense films and bulk glasses of oxides and oxynitrides, this method's mean error, and its root-mean-square error in a change, were: density 1% low and 5% (45 cases); Young's modulus 18% low and 21% (29 cases); index 1% high and 3% (34 cases); dielectric constant κ 3% low and 37% (76 cases); Tauc gap 13% low and 23% (31 cases, and 1 with no value). Over amorphous materials of all sorts, they were 1% high and 2% for 50 bond lengths, and 1% high and 13% for 53 coordination numbers. No formation energy or thermal conductivity was compared.", "properties": {"density": {"bar": "met", "least_change_taken_as_resolved": "12%"}, "Young's modulus": {"bar": "missed, with an error in a change of 21% (23% among films), against a bar of 11% and 64% for predicting no change", "least_change_taken_as_resolved": "26%"}, "refractive index": {"bar": "missed, with an error in a change of 4.1% among films, against a bar of 3.5% and 19% for predicting no change", "least_change_taken_as_resolved": "7%"}, "dielectric constant κ": {"bar": "missed, with an error in a change of 37% (45% among films), against a bar of 15% and 90% for predicting no change", "least_change_taken_as_resolved": "57%"}, "Tauc gap": {"bar": "missed, with an error in a change of 23%, against a bar of 9% and 39% for predicting no change", "least_change_taken_as_resolved": "26%"}, "mean bond length": {"bar": "missed, with an error in a change of 2.7% among films, against a bar of 2% and 22% for predicting no change", "least_change_taken_as_resolved": "4%"}, "mean coordination number": {"bar": "missed, with an error in a change of 13% (15% among films), against a bar of 10% and 69% for predicting no change", "least_change_taken_as_resolved": "17%"}}}, "atoms_in_the_cell": {"Ge": 5, "O": 66, "Si": 28}, "density_g_per_cm3": 2.652, "youngs_modulus_gpa": 62.458, "mean_coordination": 4.0, "mean_bond_length_angstrom": 1.644, "formation_energy_ev_per_atom": -2.75, "static_dielectric_constant": 4.621, "refractive_index": 1.525, "tauc_gap_ev": 6.108, "bulk_modulus_gpa": 39.916, "shear_modulus_gpa": 25.201, "electronic_dielectric_constant": 2.298, "hse06_gap_between_levels_at_gamma_ev": 6.266, "failures": [], "structure_from_the_learned_potential": {"cubic_cell_side_angstrom": 11.171, "positions_angstrom": {"Ge": [[5.709, 5.482, 4.373], [1.605, 2.087, 0.723], [4.97, 6.996, 8.044], [10.491, 1.211, 2.662], [10.133, 8.362, 0.401]], "O": [[2.398, 5.337, 3.501], [10.505, 9.115, 5.895], [0.025, 9.669, 0.824], [4.754, 2.258, 4.437], [9.42, 1.317, 7.68], [4.832, 11.001, 5.912], [3.229, 6.789, 7.786], [6.497, 9.506, 10.608], [0.96, 8.163, 7.725], [5.377, 8.133, 6.705], [1.377, 2.735, 10.318], [9.16, 7.97, 1.79], [2.377, 4.33, 5.904], [9.66, 7.442, 8.001], [7.926, 2.314, 5.318], [4.884, 7.62, 9.708], [7.223, 8.073, 8.606], [1.192, 3.095, 7.802], [6.299, 6.909, 3.433], [3.618, 3.757, 8.244], [10.249, 10.051, 8.241], [7.228, 10.206, 1.759], [8.405, 5.935, 9.993], [3.88, 0.605, 2.817], [6.946, 5.99, 0.938], [10.01, 3.491, 6.251], [1.009, 5.19, 9.575], [0.198, 4.086, 2.755], [7.854, 3.469, 7.67], [6.513, 0.822, 3.383], [4.3, 5.942, 5.259], [4.667, 10.331, 0.891], [11.118, 1.907, 1.205], [0.413, 11.084, 3.029], [10.199, 3.493, 8.991], [8.839, 1.089, 2.099], [5.622, 5.368, 8.344], [8.803, 10.614, 3.978], [2.372, 9.656, 2.117], [8.32, 10.274, 6.426], [3.165, 1.855, 6.49], [5.276, 4.836, 2.767], [4.603, 6.995, 1.171], [5.425, 2.483, 1.644], [3.084, 9.259, 6.75], [9.37, 4.968, 1.186], [1.967, 7.005, 5.552], [8.966, 3.957, 3.667], [9.018, 8.561, 10.292], [4.072, 5.23, 10.465], [0.12, 8.504, 3.189], [10.43, 1.876, 4.271], [6.633, 4.587, 5.54], [5.312, 10.057, 8.291], [2.441, 3.139, 1.866], [5.738, 2.248, 6.768], [7.48, 3.56, 0.12], [5.333, 3.058, 10.072], [10.168, 6.201, 3.447], [1.547, 5.427, 1.014], [2.471, 7.254, 10.682], [7.758, 10.779, 8.82], [11.044, 7.022, 10.975], [6.531, 0.944, 11.168], [2.493, 0.613, 0.558], [8.787, 8.173, 4.402]], "Si": [[9.404, 2.949, 7.683], [9.088, 9.561, 5.19], [6.972, 3.187, 6.321], [8.065, 5.085, 0.212], [2.317, 7.821, 6.928], [2.721, 5.649, 5.051], [3.337, 10.868, 1.603], [0.643, 3.648, 9.217], [7.826, 0.071, 2.845], [1.694, 4.515, 2.316], [4.027, 6.821, 10.823], [1.238, 6.21, 10.819], [5.773, 6.23, 2.006], [9.365, 2.925, 4.862], [4.615, 1.467, 5.88], [6.224, 10.6, 0.542], [2.616, 3.263, 7.088], [8.589, 7.391, 9.24], [9.838, 7.739, 3.244], [6.199, 2.531, 0.184], [5.144, 1.608, 2.998], [9.933, 4.808, 2.697], [8.968, 10.954, 7.789], [0.757, 9.699, 2.294], [4.661, 9.652, 6.852], [4.7, 4.327, 9.271], [6.683, 9.59, 9.038], [10.633, 8.666, 7.469]]}}, "structure_relaxed_by_dft": {"cubic_cell_side_angstrom": 11.136, "positions_angstrom": {"Ge": [[5.705, 5.46, 4.357], [1.614, 2.085, 0.713], [4.978, 6.971, 8.001], [10.47, 1.223, 2.669], [10.078, 8.345, 0.398]], "O": [[2.409, 5.345, 3.472], [10.487, 9.094, 5.88], [11.131, 9.663, 0.828], [4.745, 2.276, 4.426], [9.402, 1.318, 7.665], [4.824, 10.97, 5.882], [3.235, 6.754, 7.751], [6.469, 9.445, 10.585], [0.962, 8.123, 7.727], [5.375, 8.117, 6.658], [1.393, 2.736, 10.273], [9.102, 7.931, 1.782], [2.365, 4.316, 5.864], [9.623, 7.413, 7.959], [7.893, 2.295, 5.32], [4.877, 7.602, 9.663], [7.184, 8.034, 8.559], [1.164, 3.093, 7.762], [6.313, 6.876, 3.413], [3.594, 3.746, 8.207], [10.219, 10.014, 8.232], [7.241, 10.16, 1.756], [8.381, 5.898, 9.941], [3.836, 0.622, 2.821], [6.917, 5.947, 0.911], [9.954, 3.512, 6.249], [1.017, 5.192, 9.526], [0.209, 4.068, 2.761], [7.812, 3.452, 7.68], [6.475, 0.807, 3.365], [4.302, 5.926, 5.247], [4.668, 10.289, 0.926], [11.092, 1.907, 1.201], [0.431, 11.061, 3.034], [10.158, 3.496, 8.992], [8.813, 1.112, 2.108], [5.621, 5.337, 8.302], [8.792, 10.588, 3.971], [2.361, 9.608, 2.109], [8.293, 10.239, 6.422], [3.134, 1.839, 6.459], [5.251, 4.813, 2.752], [4.591, 6.988, 1.167], [5.402, 2.471, 1.624], [3.074, 9.229, 6.733], [9.354, 4.944, 1.169], [1.957, 6.992, 5.529], [8.923, 3.925, 3.642], [8.963, 8.532, 10.248], [4.067, 5.214, 10.428], [0.096, 8.476, 3.179], [10.411, 1.881, 4.284], [6.631, 4.579, 5.534], [5.286, 10.027, 8.269], [2.457, 3.137, 1.855], [5.701, 2.247, 6.765], [7.472, 3.525, 0.105], [5.318, 3.035, 10.025], [10.115, 6.17, 3.445], [1.521, 5.414, 1.002], [2.466, 7.25, 10.646], [7.727, 10.745, 8.811], [10.997, 7.016, 10.922], [6.52, 0.922, 11.13], [2.496, 0.605, 0.547], [8.742, 8.145, 4.408]], "Si": [[9.368, 2.949, 7.684], [9.064, 9.535, 5.184], [6.942, 3.179, 6.323], [8.049, 5.051, 0.194], [2.31, 7.791, 6.914], [2.72, 5.642, 5.027], [3.324, 10.825, 1.608], [0.642, 3.65, 9.185], [7.806, 0.078, 2.842], [1.699, 4.509, 2.304], [4.021, 6.809, 10.782], [1.231, 6.209, 10.773], [5.759, 6.207, 1.99], [9.327, 2.921, 4.861], [4.592, 1.467, 5.86], [6.22, 10.545, 0.551], [2.591, 3.252, 7.051], [8.553, 7.355, 9.197], [9.781, 7.707, 3.237], [6.185, 2.508, 0.169], [5.115, 1.613, 2.986], [9.902, 4.781, 2.684], [8.941, 10.923, 7.786], [0.747, 9.67, 2.292], [4.649, 9.626, 6.824], [4.686, 4.306, 9.23], [6.653, 9.551, 9.016], [10.607, 8.634, 7.453]]}}, "run_times": ["melt and quench on the learned potential PET-MAD-S 1.6 (with VASP's single points, to correct its pressure), 6 runs (99 atoms): 6,805 to 8,438 s each on 4 vCPUs (AMD EPYC).", "r²SCAN+rVV10 relaxation in VASP, 6 runs (99 atoms): 420 to 980 s each on 16 vCPUs (AMD EPYC).", "r²SCAN response to a field in VASP, 4 runs (99 atoms): 1,297 to 1,953 s each on 16 vCPUs (AMD EPYC).", "r²SCAN+rVV10 force constants in VASP, 4 runs (99 atoms): 643 to 1,640 s each on 16 vCPUs (AMD EPYC).", "r²SCAN+rVV10 elastic constants in VASP, 6 runs (99 atoms): 1,588 to 2,943 s each on 16 vCPUs (AMD EPYC).", "HSE06 levels in VASP, 4 runs (99 atoms): 151 to 218 s each on 16 vCPUs (AMD EPYC).", "r²SCAN optical spectrum in VASP, 4 runs (99 atoms): 483 to 1,256 s each on 16 vCPUs (AMD EPYC, Intel Xeon).", "r²SCAN response to a field in VASP (again, by damped steps, as the Born charges had missed their sum rule), 3 runs (99 atoms): 1,747 to 2,815 s each on 16 vCPUs (AMD EPYC, Intel Xeon)."]}